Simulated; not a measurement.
{"formula": "C7H11MnN2O4P", "space_group": "P2_1", "property": "refractive index and optical absorption", "method": {"name": "r²SCAN+rVV10 by independent particles, moved to HSE06's gap, without excitons, local fields, phonons or spin–orbit coupling", "program": "dft", "known_error": "We have no test on magnets, and in our tests on 54 other crystals with direct gaps over 1.2 eV, it missed the refractive index measured below the gap by 3% on average."}, "notes": ["The onsets share the error of HSE06's gap. In our tests on eight chalcogenides of divalent manganese, HSE06 missed the measured gap by 0.3 eV on average, and was about 1 eV too narrow in the one oxide.", "The remaining notes are on the crystal's structure and ground state.", "Without a U, the gap in r²SCAN+rVV10 of a compound with moments on an open d shell can be several times too narrow.", "r²SCAN+rVV10 can choose the wrong magnetic order, or give one to a crystal that really has none."], "caution": "Some of these results are doubtful; see the notes after them.", "structure": {"cell": {"a": 5.071, "b": 10.105, "c": 9.32, "beta": 90.96}, "sites": [["N", "2a", 0.0185, 0, 0.1892], ["N", "2a", 0.2252, 0.7262, 0.7182], ["H", "2a", 0.0498, 0.5936, 0.3987], ["H", "2a", 0.0177, 0.9752, 0.8705], ["H", "2a", 0.1228, 0.3099, 0.7424], ["H", "2a", 0.1616, 0.9868, 0.4063], ["H", "2a", 0.1709, 0.9521, 0.1411], ["H", "2a", 0.2775, 0.0517, 0.9056], ["H", "2a", 0.2872, 0.1173, 0.3001], ["H", "2a", 0.3385, 0.4464, 0.7179], ["H", "2a", 0.3576, 0.3846, 0.4984], ["H", "2a", 0.4087, 0.7408, 0.3165], ["H", "2a", 0.4914, 0.3696, 0.2458], ["Mn", "2a", 0.1377, 0.6698, 0.959], ["C", "2a", 0.0981, 0.6512, 0.6201], ["C", "2a", 0.1102, 0.0599, 0.3235], ["C", "2a", 0.1578, 0.6551, 0.475], ["C", "2a", 0.1936, 0.4031, 0.7897], ["C", "2a", 0.3579, 0.7381, 0.4293], ["C", "2a", 0.4109, 0.8097, 0.6728], ["C", "2a", 0.4854, 0.8175, 0.5305], ["P", "2a", 0.3621, 0.3774, 0.9609], ["O", "2a", 0.0948, 0.0637, 0.868], ["O", "2a", 0.1683, 0.3106, 0.0616], ["O", "2a", 0.3885, 0.7988, 0.0687], ["O", "2a", 0.4275, 0.5186, 0.0111]], "relaxed_in": "r²SCAN+rVV10", "starting_structure": "a measured one from the Crystallography Open Database"}, "values": {"refractive_index_at_long_wavelengths": 1.67, "electronic_permittivity": 2.79, "refractive_index_at_589_nm": 1.69, "refractive_index_at_589_nm_by_polarisation": {"along b": 1.67, "at 15° from a": 1.67, "at 14° from c": 1.74}, "birefringence_at_long_wavelengths": 0.068, "birefringence_at_589_nm": 0.075, "abbe_number": 38, "onset_of_direct_absorption_at_1_per_μm_eV": 3.29, "onset_above_band_gap_eV": 0.04, "onset_of_direct_absorption_at_10_per_μm_eV": 6.09, "direct_absorption_at_589_nm_per_μm": 0, "efficiency_of_an_ideal_solar_cell_0.5_μm_thick_by_direct_absorption_percent": 1.1}, "ground_state": {"method": "r²SCAN+rVV10", "program": "dft", "energy_above_hull_meV_per_atom": 150, "magnetic_order": "antiferromagnetic"}, "notes_on_the_results": {"notes": ["Every transition is moved up by 1.67 eV, which makes the least direct gap 3.27 eV, as in HSE06. That is also its band gap, to within 0.02 eV.", "The transition across r²SCAN+rVV10's least direct gap, at Γ, is forbidden or nearly so: its Kane energy 2|p|²/m is under 0.01 eV. No transition at that point up to 3.0 eV higher has a mean Kane energy of 1 eV.", "Some polarisation reaches 1 per μm at 3.27 eV, and each has done so by 4.01 eV. But they don't all reach it at once until 5.50 eV.", "Up to 10 eV, the mean ε₂, smoothed, has 5 peaks, of which the lowest in energy and the most prominent are 0.15 at 3.8 eV, 2.8 at 6.3 eV, 3.3 at 7.0 eV and 2.0 at 8.0 eV.", "The shift exceeds the gap that it corrects, so the strength of the absorption near the edge is uncertain. Where that absorption is strong, the index is uncertain too, even at long wavelengths. In a magnet one shift for all transitions is crude, and those within an ion's own shell, which colour many such crystals, are missing. Local fields would lower the index and the absorption most for light polarised perpendicular to its layers. In our tests on four layered semiconductors, that index less the one within the layers was 0.2 to 0.6 too high, so a large birefringence may be half the real one, and a small one many times too small or of the wrong sign.", "The remaining notes are on the crystal's structure and ground state.", "Its volume ends 5% smaller than in the measured structure from which it began. The calculation leaves out thermal and zero-point expansion."]}, "run_times": {"this_property": ["HSE06 single point with band energies (52 atoms, 16 k-points, bands at 6 k-points, spin-polarised): 3.0 min on 16 vCPUs (AMD EPYC).", "r²SCAN+rVV10 single point with independent-particle optics, 2 runs (52 atoms, 90 k-points, spin-polarised): 2.9 min (1 k-point for the optics, 77 empty bands) and 43 min (130 empty bands) on 16 vCPUs (AMD EPYC).", "Together these used 13 vCPU-hours."]}}